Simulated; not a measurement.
{"formula": "Cs2KLuF6", "space_group": "I4/m", "property": "relaxed structure and formation energy", "method": {"name": "r²SCAN", "program": "dft", "known_error": "On oxides and halides in our tests, it missed measured formation enthalpies by 0.07 eV per atom and volumes by 1% on average. Its competing phases and elements may have used any of our builds. Put on one zero, their energies agreed within 0.13 meV per atom in nine of ten, but about one magnetic run in fifty ended in another state."}, "notes": ["A learned potential took the relaxation's first steps, and DFT finished it. No distortion of lower symmetry was looked for, except any that an order of spins or orbitals brings, so the crystal may be unstable against one.", "The hull is built from a list of measured and predicted phases of these elements, in the same method. Most of those were relaxed by a learned potential and then loosely by DFT, which in a few left the potential's cell as it was.", "A label such as F1 counts that element's sites, in the structure's order.", "The formation energy is relative to bcc Cs, bcc K, hcp Lu (ferromagnetic in r²SCAN, unlike the real metal; the moments lower that metal by about 25 meV per Lu atom) and F₂ molecules.", "r²SCAN puts Lu's filled 4f levels above fluorine's 2p band, so a fluoride's gap can be too narrow in r²SCAN. In our tests two Lu fluorides' gaps lay 1.2 to 1.3 eV under those with Y in place of Lu, against 0.2 to 0.3 in HSE06.", "The gap of a halide in r²SCAN is typically 25 to 35% too narrow, by our tests."], "structure": {"cell": {"a": 6.608, "c": 9.403}, "sites": [["Cs", "4d", 0, 0.5, 0.25], ["K", "2a", 0, 0, 0], ["Lu", "2b", 0, 0, 0.5], ["F", "4e", 0, 0, 0.2734], ["F", "8h", 0.2482, 0.2988, 0]], "relaxed_in": "r²SCAN", "before_relaxation": {"source": "a calculated one from the Alexandria database", "space_group": "I4/m", "cell": {"a": 6.685, "c": 9.532}, "sites": [["Cs", "4d", 0, 0.5, 0.25], ["K", "2a", 0, 0, 0], ["Lu", "2b", 0, 0, 0.5], ["F", "4e", 0, 0, 0.2764], ["F", "8h", 0.2444, 0.3094, 0]]}}, "values": {"formation_energy_eV_per_atom": -3.587, "energy_above_hull_meV_per_atom": 0, "cohesive_energy_eV_per_atom": 4.77, "band_gap_eV": 6.36, "gap_is_direct": true, "least_direct_gap_eV": 6.36, "density_g_per_cm3": 4.8, "volume_Å3_per_atom": 20.53, "magnetic_order": "none", "dimensions_of_bonding": 3, "is_polar": false, "nearest_neighbours_Å": {"Lu–F": 2.13, "K–F": 2.57, "Cs–F": 3.16}, "neighbours": {"Cs": "12 F (4 at 3.16, 4 at 3.31 and 4 at 3.49 Å) [CsF₁₂ cuboctahedron]", "K": "6 F at 2.57 Å [KF₆ octahedron]", "Lu": "6 F at 2.13 Å [LuF₆ octahedron]", "F1": "1 Lu at 2.13 Å, 1 K at 2.57 Å and 4 Cs at 3.31 Å", "F2": "1 Lu at 2.13 Å, 1 K at 2.57 Å and 4 Cs (2 at 3.16 and 2 at 3.49 Å)"}, "lowest_mixture_of_other_formulas": [{"formula": "Cs3LuF6", "space_group": "C2/c", "share_of_atoms": 0.667, "formation_energy_eV_per_atom": -3.558, "structure_is_by_analogy": true}, {"formula": "K2LuF5", "space_group": "Pnma", "share_of_atoms": 0.267, "formation_energy_eV_per_atom": -3.738, "structure_is_from": "the Materials Project"}, {"formula": "KF", "space_group": "Fm-3m", "share_of_atoms": 0.067, "formation_energy_eV_per_atom": -2.929, "structure_is_from": "the Materials Project"}], "energy_above_that_mixture_meV_per_atom": -23}, "notes_on_the_results": {"notes": ["Another structure of this formula, one built by analogy with a form of Cs₂KYF₆, in space group Fm-3m, is level with the crystal, and has nearly the same volume.", "No moments survive from a start with parallel spins.", "The band gap is direct, at Γ."]}, "run_times": {"relaxation_and_ground_state": ["The learned potential PET-MAD, first guess at the structure, which DFT may not use (10 atoms): 10 s on 4 vCPUs (AMD EPYC).", "r²SCAN single point, 2 runs (10 atoms): 18 s (4×4×4 k-mesh, spin-polarised) and 18 s (200 k-points) on 4 vCPUs (Intel Xeon).", "r²SCAN relaxation (10 atoms, 4×4×4 k-mesh, 5 steps): 17 s on 4 vCPUs (Intel Xeon).", "r²SCAN single point with band energies, 2 runs (10 atoms, 4×4×4 k-mesh): 10 s (bands at 3 k-points) and 20 s (bands at 62 k-points) on 4 vCPUs (Intel Xeon).", "Together these used 6.2 vCPU-minutes."]}}